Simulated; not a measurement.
{"formula": "MgZrZn2", "space_group": "P4/mmm", "property": "relaxed structure and formation energy", "method": {"name": "r²SCAN", "program": "dft", "known_error": "On alloys and other crystals with few anions or none in our tests, it missed measured formation enthalpies by 0.05 eV per atom and volumes by 1.5% on average. Its competing phases and elements may have used any of our builds. Put on one zero, their energies agreed within 0.13 meV per atom in nine of ten, but about one magnetic run in fifty ended in another state."}, "notes": ["A learned potential took the relaxation's first steps, and DFT finished it. No distortion of lower symmetry was looked for, except any that an order of spins or orbitals brings, so the crystal may be unstable against one.", "The hull is built from a list of measured and predicted phases of these elements, in the same method. Most of those were relaxed by a learned potential and then loosely by DFT, which in a few left the potential's cell as it was.", "In our tests the cohesive energies of 22 transition metals missed by 0.4 eV per atom on average, and a compound carries its elements' errors in proportion.", "The states at the Fermi level are averaged over about 0.1 eV.", "The formation energy is relative to hcp Mg, ω-Zr (lower in r²SCAN than its usual form) and hcp Zn."], "caution": "Some of these results are doubtful; see the notes after them.", "structure": {"cell": {"a": 4.476, "c": 3.558}, "sites": [["Mg", "1a", 0, 0, 0], ["Zr", "1c", 0.5, 0.5, 0], ["Zn", "2e", 0, 0.5, 0.5]], "relaxed_in": "r²SCAN", "before_relaxation": {"source": "a calculated one from the Alexandria database", "space_group": "P4/mmm", "cell": {"a": 4.532, "c": 3.55}, "sites": [["Mg", "1a", 0, 0, 0], ["Zr", "1c", 0.5, 0.5, 0], ["Zn", "2e", 0, 0.5, 0.5]]}}, "values": {"formation_energy_eV_per_atom": -0.244, "energy_above_hull_meV_per_atom": 36, "cohesive_energy_eV_per_atom": 2.83, "band_gap_eV": 0.0, "states_at_fermi_level_per_eV_per_atom": 0.38, "unenhanced_sommerfeld_coefficient_mJ_per_K2_per_mol_of_atoms": 0.89, "density_g_per_cm3": 5.74, "volume_Å3_per_atom": 17.82, "magnetic_order": "none", "dimensions_of_bonding": 3, "is_polar": false, "nearest_neighbours_Å": {"Mg–Zn": 2.86, "Zr–Zn": 2.86}, "neighbours": {"Mg": "8 Zn at 2.86 Å and 4 Zr at 3.16 Å", "Zr": "8 Zn at 2.86 Å, 4 Mg at 3.16 Å and 2 Zr at 3.56 Å", "Zn": "4 Mg at 2.86 Å, 4 Zr at 2.86 Å and 4 Zn at 3.16 Å"}, "shortest_distances_of_other_pairs_Å": {"Mg–Mg": 3.56}, "lowest_mixture_of_other_formulas": [{"formula": "ZrZn2", "space_group": "Fd-3m", "share_of_atoms": 0.75, "formation_energy_eV_per_atom": -0.374, "structure_is_from": "the Materials Project"}, {"formula": "Mg", "share_of_atoms": 0.25}], "energy_above_that_mixture_meV_per_atom": 36}, "notes_on_the_results": {"notes": ["Learned potentials relaxed some other structures of this formula and put them higher, and DFT didn't calculate them, so one may still be lower. The nearest is in space group Fm-3m, and is estimated to lie about 15 meV per atom higher.", "The relaxed crystal is itself among the listed phases, one from Alexandria.", "No lower state came from starting with parallel or opposed spins."]}, "run_times": {"relaxation_and_ground_state": ["The learned potential PET-MAD, first guess at the structure, which DFT may not use (4 atoms): 16 s on 4 vCPUs (Intel Xeon).", "r²SCAN single point, 10 runs: from 6 s (4 atoms, 175 k-points, spin-polarised) to 12 s (8 atoms, 216 k-points, spin-polarised, light settings) on 4 vCPUs (AMD EPYC), summing to 82 s.", "r²SCAN relaxation (4 atoms, 504 k-points, 5 steps): 9 s on 4 vCPUs (AMD EPYC).", "r²SCAN relaxation (4 atoms, 2,904 k-points, 6 steps): 10 s on 16 vCPUs (AMD EPYC).", "r²SCAN single point with band energies (4 atoms, 600 k-points, bands at 273 k-points): 9 s on 4 vCPUs (AMD EPYC).", "Together these used 10 vCPU-minutes."]}}